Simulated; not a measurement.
{"formula": "AgCuPO4", "space_group": "Pbca", "property": "Bader charges", "method": {"name": "r²SCAN+U (U = 3 eV on Cu), with Bader's analysis of the density", "program": "our DFT code", "known_error": "In our tests on over 100 crystals, our DFT code's and VASP's mean charges of an element differed by 0.01 e in the median, and by about 0.3 e at most, in perchlorates, where our DFT code's match a calculation with all the electrons."}, "notes": ["A Bader charge is not an oxidation state: in a salt it's usually smaller, and in an alloy it also counts how the atoms share the space.", "Our own script averages the atoms' charges, and gives any maximum of the density on a bond between two like atoms of a non-metal or metalloid to those atoms.", "The remaining notes are on the crystal's structure and ground state.", "In our tests on ten oxides and oxychlorides of divalent Cu, the gap in r²SCAN with a U missed measured ones by 0.4 eV on average, and was from 1.0 too narrow to 0.4 too wide.", "r²SCAN+U can choose the wrong magnetic order, or give one to a crystal that really has none.", "Where Cu is beyond divalent, the gap and the moments can be false: r²SCAN with a U gave both to LaCuO₃, whose films are paramagnetic metals (Wang et al., arXiv:2504.07369, 2025)."], "values": {"mean_charges_e": {"Ag": 0.72, "Cu": 1.31, "P": 3.86, "O": -1.47}, "mean_basin_volumes_Å3": {"Ag": 18.9, "Cu": 9.8, "P": 2.8, "O": 13.3}}, "structure": {"cell": {"a": 5.631, "b": 7.573, "c": 15.844}, "sites": [["Ag", "8c", 0.1381, 0.1749, 0.217], ["Cu", "8c", 0.111, 0.6791, 0.5247], ["P", "8c", 0.0973, 0.5213, 0.8894], ["O", "8c", 0.0405, 0.655, 0.1126], ["O", "8c", 0.0517, 0.1654, 0.5645], ["O", "8c", 0.142, 0.5804, 0.7987], ["O", "8c", 0.166, 0.501, 0.4387]], "relaxed_in": "r²SCAN+U (U = 3 eV on Cu)", "starting_structure": "a measured one from the Crystallography Open Database"}, "ground_state": {"method": "r²SCAN+U", "program": "our DFT code", "energy_above_hull_meV_per_atom": 5, "magnetic_order": "antiferromagnetic"}, "run_times": {"this_property": ["Our DFT code, r²SCAN+U single point with Bader charges (56 atoms, 60 k-points, spin-polarised): 3.9 min on 16 vCPUs (AMD EPYC)."]}}